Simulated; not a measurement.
{"formula": "Sr3Au3In8", "space_group": "C2/m", "property": "orbital make-up of the electronic states", "method": {"name": "r²SCAN, with Löwdin's projections of the states", "program": "our DFT code", "known_error": "In our tests on 61 crystals, our DFT code and VASP agreed within 0.05 eV on a centre and 1 point on a share nine times in ten, but another choice of orbitals often changes a share by 10 to 60% of itself, and typically moves a centre by 0.1 eV, or by 0.3 for an early metal's d and 0.7 for a metal's p."}, "notes": ["Our DFT code projects the states on free atoms' orbitals, made orthogonal by Löwdin's method, and our own script averages over energy, so counts and shares are approximate.", "A shell's centre is the mean energy of the middle 80% of its filled states, over all its element's atoms, and its marks are the means around their 10% and 90% points. Its count includes its share of the bonds, so a formally empty shell has one too.", "Energies are from the Fermi level, and states are counted down to −12 eV, or −17 for In 5s and In 5p. A shell may have gaps between its marks, so its centre is a mean and needn't be a level. Weight in a distant band can pull a mark far out, and the centre too.", "Densities of states are of both spins, and are converged to about 5%, except beside narrow peaks and in dips. Those at the Fermi level are averaged over about 0.1 eV, so beside a steep edge they take in its tail.", "The rest of the states lies in shells that aren't named, such as most elements' outer s, or in no orbital, as between the atoms. Most metals' empty p shells aren't projected on, so their neighbours' counts and shares take in part of that weight.", "The empty d shell of Sr is projected on for the shares, and not for the counts.", "The d shell of Sr is wide enough to take in part of the neighbours' states, so its weight at the Fermi level can be too high.", "These states are calculated without spin–orbit coupling, which would split Au 5d and In 5p."], "structure": {"cell": {"a": 17.599, "b": 4.824, "c": 10.404, "beta": 125.99}, "sites": [["Sr", "2a", 0, 0, 0], ["Sr", "4i", 0.29, 0, 0.2842], ["Au", "2c", 0, 0, 0.5], ["Au", "4i", 0.3493, 0, 0.9917], ["In", "4i", 0.1415, 0, 0.4324], ["In", "4i", 0.1509, 0, 0.8722], ["In", "4i", 0.3446, 0, 0.7199], ["In", "4i", 0.497, 0, 0.3224]], "relaxed_in": "r²SCAN", "starting_structure": "a calculated one from the Alexandria database"}, "values": {"filled_shells": {"Au 5d": {"electrons_per_atom": 9.6, "centre_eV": -4.81, "lower_mark_eV": -5.6, "upper_mark_eV": -3.9}, "In 5s": {"electrons_per_atom": 1.3, "centre_eV": -5.54, "lower_mark_eV": -8.4, "upper_mark_eV": -1.6}, "In 5p": {"electrons_per_atom": 2.3, "centre_eV": -2.85, "lower_mark_eV": -6.9, "upper_mark_eV": -0.5}}, "states_at_the_fermi_level_per_eV_per_atom": 0.32, "mean_states_per_eV_per_atom_in_ranges_from_the_fermi_level": {"−1.5 to 0 eV": 0.42, "−0.3 to 0 eV": 0.39, "0 to 0.3 eV": 0.31, "0 to 1.5 eV": 0.36}, "shares_at_the_fermi_level_percent": {"In 5p": 53, "Sr 4d": 23, "In 5s": 11, "Au 5d": 5, "the rest": 8}, "states_at_the_fermi_level_per_eV_per_atom_of_its_element": {"Sr 4d": 0.34, "Au 5d": 0.078, "In 5s": 0.06, "In 5p": 0.3}}, "ground_state": {"method": "r²SCAN", "program": "our DFT code", "energy_above_hull_meV_per_atom": 52, "magnetic_order": "none"}, "notes_on_the_results": {"notes": ["Within 1.5 eV of the Fermi level the density of states, per eV and atom and averaged over about 0.1 eV, is highest (0.49) at −0.60 eV. Within 1.5 eV of the Fermi level it is lowest (0.30) at +0.10 eV."]}, "run_times": {"this_property": ["Our DFT code, r²SCAN single point with density of states, 2 runs (14 atoms, 8×8×8 k-mesh, 15×15×15 k-mesh for the density of states): 18 to 20 min each on 16 vCPUs (AMD EPYC).", "Of these, the runs added for the analysis of the shells (methods run: r²SCAN) used 5.3 vCPU-hours.", "Of these, the runs added for the analysis of the Fermi level (methods run: r²SCAN) used 4.8 vCPU-hours.", "A calculation may also rest on runs that weren't added for it."]}}